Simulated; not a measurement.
{"formula": "SrNi4Au8", "space_group": "I4/mmm", "property": "Mössbauer parameters", "of": {"nucleus": "197Au"}, "method": {"name": "r²SCAN", "program": "dft", "known_error": "Those of linear gold(I) were 11 to 38% too small, and those of square-planar gold(III) up to 1.9 mm/s off, most of all where the measured one is near zero. These runs use the DFT code's usual PAW data, as the ground state did."}, "notes": ["The hyperfine field rests on the calculated magnetic order, leaves out its orbital and dipolar parts, which can be as large, and isn't given as a value. It has hardly been tested at this nucleus, and may be several times off.", "Spin–orbit coupling is left out, which can move the gradients at and beside Au. In our tests it moved some heavy elements' by next to nothing, and Bi's in Bi₂Se₃ by over half.", "The gradients are those of the magnetic state, whose order, uneven filling of the orbitals or slight distortion can give a site a gradient or an asymmetry that the structure's symmetry forbids.", "A range runs over a site's atoms, which the magnetic state makes differ."], "caution": "Some of these results are doubtful; see the notes after them.", "structure": {"cell": {"a": 9.103, "c": 5.231}, "sites": [["Sr", "2a", 0, 0, 0], ["Ni", "8f", 0.25, 0.25, 0.25], ["Au", "8i", 0.3381, 0, 0], ["Au", "8j", 0.2773, 0.5, 0]], "relaxed_in": "r²SCAN", "starting_structure": "a guess, made by putting other elements into a known structure and scaling its cell"}, "values": {"sites": {"Au1": {"isomer_shift_mm_per_s": null, "quadrupole_splitting_mm_per_s": {"from": 1.57, "to": 1.74}, "Vzz_1e21_V_per_m2": {"from": 14.1, "to": 15.2}, "asymmetry": {"from": 0.55, "to": 0.72}, "Vzz_axis": "at right angles to c (towards a neighbouring Au)", "contact_hyperfine_field_T": null}, "Au2": {"isomer_shift_mm_per_s": null, "quadrupole_splitting_mm_per_s": {"from": -1.97, "to": -1.8}, "Vzz_1e21_V_per_m2": {"from": -18.4, "to": -16.7}, "asymmetry": {"from": 0.23, "to": 0.3}, "Vzz_axis": "at right angles to c", "contact_hyperfine_field_T": null}}}, "ground_state": {"method": "r²SCAN", "program": "dft", "energy_above_hull_meV_per_atom": 72, "magnetic_order": "antiferromagnetic"}, "notes_on_the_results": {"notes": ["The parameters are for atoms at rest. Velocities are for the γ ray of 77.3 keV. The splitting has the sign of eQVzz, for the ground level's tabulated quadrupole moment Q of +547 mb (Stone, IAEA, INDC(NDS)-0833, 2021). A site's number counts its element's sites in the structure's order.", "At Au1 the isomer shift comes out as +1.47 to +1.57 mm/s.", "At Au1 the calculation gives a contact hyperfine field of size 0.0 to 42.4 T.", "At Au2 the isomer shift comes out as +2.06 to +2.11 mm/s.", "At Au2, a coarser mesh of k-points changes the quadrupole splitting by 0.15 mm/s.", "At Au2 the calculation gives a contact hyperfine field of size 0.0 to 24.4 T.", "By Löwdin's projections in the DFT code, Au1's d orbitals hold 9.75 electrons, and dxy + dx²−y² − (dxz + dyz)/2 − dz² is −0.02, with z along the axis of Vzz; Au2's d orbitals hold 9.71 electrons, and dxy + dx²−y² − (dxz + dyz)/2 − dz² is +0.03, with z along the axis of Vzz. These counts move charge from anions to cations, so they compare only between sites with like neighbours, and to about 0.03 electron. A positive imbalance makes Vzz more positive, but uneven p orbitals, which aren't counted, often outweigh it.", "The isomer shift is against a source in Pt, from the density at the nucleus by a straight line that is fitted to the measured shifts of 12 sites. It misses those by nearly a fifth of their range, so the shift isn't given as a value.", "The remaining notes are on the crystal's structure and ground state.", "DFT often gives a metal weak moments that the real one lacks, so this one's may not be real."]}, "run_times": {"this_property": ["r²SCAN single point with electric field gradients (26 atoms, 224 k-points, spin-polarised): 3.9 min on 16 vCPUs (Intel Xeon).", "r²SCAN single point with electric field gradients on a coarser k-mesh as a check (26 atoms, 128 k-points, spin-polarised): 2.0 min on 16 vCPUs (Intel Xeon).", "r²SCAN single point, with its SCF unconverged (26 atoms, 250 k-points, spin-polarised): 6.7 min on 16 vCPUs (Intel Xeon).", "r²SCAN single point (26 atoms, 250 k-points, spin-polarised): 10 min on 32 vCPUs (Intel Xeon).", "Together these used 8.9 vCPU-hours."]}}